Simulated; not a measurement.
{"formula": "Cs2KMoF6", "space_group": "Fm-3m", "property": "refractive index and optical absorption", "method": {"name": "r²SCAN+U by independent particles, moved to HSE06's gap, without excitons, local fields, phonons or spin–orbit coupling", "program": "dft", "known_error": "We have no test on magnets, and in our tests on 54 other crystals with direct gaps over 1.2 eV, it missed the refractive index measured below the gap by 3% on average."}, "notes": ["In a magnet one shift for all transitions is crude, and those within an ion's own shell, which colour many such crystals, are missing.", "The onsets share the error of HSE06's gap. In our one test on a magnet of a 4d or 5d metal HSE06's gap was about 2 eV wider than the measured one, and in 44 magnetic insulators of 3d metals it missed by 0.7 eV on average.", "The remaining notes are on the crystal's structure and ground state.", "The gap in r²SCAN+U may be too narrow, but a U on Mo or W can also open a gap in a crystal that is really a metal.", "r²SCAN+U can choose the wrong magnetic order, or give one to a crystal that really has none."], "caution": "The crystal's structure or ground state is in some doubt; see the notes after the results.", "values": {"refractive_index_at_long_wavelengths": 1.56, "electronic_permittivity": 2.43, "refractive_index_at_589_nm": 1.57, "abbe_number": 65, "onset_of_direct_absorption_at_1_per_μm_eV": 6.98, "onset_above_band_gap_eV": 2.58, "onset_of_direct_absorption_at_10_per_μm_eV": 8.36, "direct_absorption_at_589_nm_per_μm": 0, "efficiency_of_an_ideal_solar_cell_0.5_μm_thick_by_direct_absorption_percent": 0.0}, "structure": {"cell": {"a": 9.219}, "sites": [["Cs", "8c", 0.25, 0.25, 0.25], ["K", "4a", 0, 0, 0], ["Mo", "4b", 0.5, 0.5, 0.5], ["F", "24e", 0.2758, 0, 0]], "relaxed_in": "r²SCAN+U (U = 2.7 eV on Mo)", "starting_structure": "a calculated one from the Materials Project"}, "ground_state": {"method": "r²SCAN+U", "program": "dft", "energy_above_hull_meV_per_atom": 0, "magnetic_order": "ferromagnetic", "kind_of_order_is_decided_in_this_method": false}, "notes_on_the_results": {"notes": ["Every transition is moved down by 0.09 eV, which makes the least direct gap 4.50 eV, as in HSE06. The band gap in HSE06 is 4.40 eV, and without phonons nothing is absorbed between the two.", "The transition across r²SCAN+U's least direct gap, at Γ, is forbidden or nearly so: its Kane energy 2|p|²/m is under 0.01 eV. No transition at that point up to 3.0 eV higher has a mean Kane energy of 1 eV.", "Direct absorption that is under 1 per μm, but can still matter in a thick piece, begins at the least direct gap of 4.50 eV.", "Up to 12 eV, the mean ε₂, smoothed, has peaks of 2.6 at 8.6 eV, 3.2 at 9.7 eV and 3.0 at 10.2 eV.", "The remaining notes are on the crystal's structure and ground state.", "The magnetic order is undecided, since the lowest states are too close to rank with confidence.", "The gap depends on the order: in r²SCAN+U and on the same k-points, another state, with opposed spins and no net moment, has a gap that is 0.09 eV wider."]}, "run_times": {"this_property": ["HSE06 single point with band energies (10 atoms, 3×3×3 k-mesh, bands at 4 k-points, spin-polarised): 11 s on 16 vCPUs (AMD EPYC).", "PBEsol+U single point (10 atoms, 16 k-points, spin-polarised): 5 s on 4 vCPUs (AMD EPYC).", "HSE06 single point (10 atoms, 3×3×3 k-mesh, spin-polarised): 18 s on 16 vCPUs (AMD EPYC).", "r²SCAN+U single point with independent-particle optics, 2 runs (10 atoms, 6×6×6 k-mesh, spin-polarised): 20 s (1 k-point for the optics, 28 empty bands) and 3.2 min (44 empty bands) on 4 vCPUs (AMD EPYC).", "Together these used 22 vCPU-minutes."]}}